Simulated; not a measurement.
{"material": "amorphous Y₀.₇Ti₀.₃O₁.₆₅ on 4H-SiC", "family": "amorphous insulators on GaN and silicon carbide", "design": {"channel": "4H-SiC", "host": "Y", "guest": "Ti", "share": 0.3, "nitrogen": 0}, "what": "one periodic stack of amorphous Y₀.₇Ti₀.₃O₁.₆₅ and 4H-SiC(0001), with two interfaces", "formula": "Ti11Y26C120H24O73Si120", "method": "Quenched from the melt with the learned potential PET-MAD, and partly relaxed in r²SCAN with the channel's inner planes held. The barriers use this stack's line-up, HSE06 edges for the channel, and dielectric-dependent PBE0 edges for the vibrating glass. The channel is two mirrored halves, whose backs are capped with hydrogen and face each other across a gap.", "check_against_measurements": {"summary": "Barriers for holes were compared with 18 photoemission values from three groups, mostly of simple oxides on GaN. A change of insulator within one group's values was 0.63 eV off, against 1.03 eV for predicting no change, but among the metal oxides alone it was hardly better than predicting no change. Barriers for electrons failed the same check (1.6 eV off, no better than no change), and oxynitrides, the interface's own dipole and the other properties are unchecked.", "properties": {"barrier for holes": {"bar": "missed, with an error in a change of 0.63 eV, where 0.5 was allowed and predicting no change gives 1.03", "least_change_taken_as_resolved": "0.65 eV"}}, "failed": {"barrier for electrons": "an error in a change of 1.63 eV, against a bar of 0.50 and 1.60 for predicting no change"}}, "caveats": ["The hybrid's gaps of these glasses can miss those of real films by about 2 eV either way. Silica's is 9.9 eV against a measured 8.9 (Afanas'ev and Stesmans, 2000), and MgO's barriers on GaN are 2.3 eV for holes and 0.1 for electrons, against a measured 1.2 and 2.8 (Supardan and colleagues, 2019)."], "caution": "Some of these results are doubtful; see the notes after them.", "quench_ps": 13.8, "barriers_ev": {"electrons": 0.098, "holes": 2.29}, "r2scan_gap_at_one_k_point_ev": 1.458, "largest_force_left_ev_angstrom": 0.094, "structure_from_learned_potential": {"lattice_angstrom": [[9.228, 5.328, 0.0], [-9.228, 5.328, 0.0], [0.0, 0.0, 44.607]], "sites_fractional": [["Si", 0.9967, 0.5044, 0.615], ["Si", 0.1686, 0.8345, 0.6137], ["Si", 0.0052, 0.0035, 0.6135], ["Si", 0.1718, 0.3391, 0.6148], ["Si", 0.3371, 0.667, 0.6167], ["Si", 0.3361, 0.1717, 0.6116], ["Si", 0.5055, 0.5027, 0.614], ["Si", 0.6682, 0.8375, 0.6169], ["Si", 0.503, 0.0065, 0.6154], ["Si", 0.6701, 0.3355, 0.6128], ["Si", 0.8344, 0.6733, 0.6153], ["Si", 0.8378, 0.1654, 0.6155], ["C", 0.169, 0.6675, 0.6016], ["C", 0.3356, 0.0026, 0.6001], ["C", 0.1691, 0.1714, 0.5998], ["C", 0.3372, 0.5031, 0.6004], ["C", 0.5012, 0.8374, 0.602], ["C", 0.5033, 0.3349, 0.5991], ["C", 0.6686, 0.6724, 0.6007], ["C", 0.8362, 1.0, 0.6007], ["C", 0.6712, 0.168, 0.6007], ["C", 0.8332, 0.5049, 0.6], ["C", 0.0032, 0.836, 0.6], ["C", 0.0019, 0.3371, 0.6014], ["Si", 0.1672, 0.6664, 0.5585], ["Si", 0.3338, 0.0001, 0.5577], ["Si", 0.1668, 0.1677, 0.5575], ["Si", 0.3339, 0.5009, 0.5582], ["Si", 0.5002, 0.8339, 0.5589], ["Si", 0.5006, 0.3338, 0.5573], ["Si", 0.667, 0.6682, 0.5584], ["Si", 0.8333, 0.9995, 0.5583], ["Si", 0.6675, 0.1664, 0.5581], ["Si", 0.8333, 0.501, 0.5579], ["Si", 0.0001, 0.8334, 0.5578], ["Si", 0.0002, 0.3341, 0.5586], ["C", 0.1667, 0.5, 0.5439], ["C", 0.3333, 0.8333, 0.5439], ["C", 0.1667, 1.0, 0.5439], ["C", 0.3333, 0.3333, 0.5439], ["C", 0.5, 0.6667, 0.5439], ["C", 0.5, 0.1667, 0.5439], ["C", 0.6667, 0.5, 0.5439], ["C", 0.8333, 0.8333, 0.5439], ["C", 0.6667, 1.0, 0.5439], ["C", 0.8333, 0.3333, 0.5439], ["C", 0.0, 0.6667, 0.5439], ["C", 0.0, 0.1667, 0.5439], ["Si", 0.1667, 0.5, 0.5015], ["Si", 0.3333, 0.8333, 0.5015], ["Si", 0.1667, 1.0, 0.5015], ["Si", 0.3333, 0.3333, 0.5015], ["Si", 0.5, 0.6667, 0.5015], ["Si", 0.5, 0.1667, 0.5015], ["Si", 0.6667, 0.5, 0.5015], ["Si", 0.8333, 0.8333, 0.5015], ["Si", 0.6667, 1.0, 0.5015], ["Si", 0.8333, 0.3333, 0.5015], ["Si", 0.0, 0.6667, 0.5015], ["Si", 0.0, 0.1667, 0.5015], ["C", 0.1667, 0.6667, 0.4873], ["C", 0.3333, 0.0, 0.4873], ["C", 0.1667, 0.1667, 0.4873], ["C", 0.3333, 0.5, 0.4873], ["C", 0.5, 0.8333, 0.4873], ["C", 0.5, 0.3333, 0.4873], ["C", 0.6667, 0.6667, 0.4873], ["C", 0.8333, 0.0, 0.4873], ["C", 0.6667, 0.1667, 0.4873], ["C", 0.8333, 0.5, 0.4873], ["C", 0.0, 0.8333, 0.4873], ["C", 0.0, 0.3333, 0.4873], ["Si", 0.1667, 0.6667, 0.445], ["Si", 0.3333, 0.0, 0.445], ["Si", 0.1667, 0.1667, 0.445], ["Si", 0.3333, 0.5, 0.445], ["Si", 0.5, 0.8333, 0.445], ["Si", 0.5, 0.3333, 0.445], ["Si", 0.6667, 0.6667, 0.445], ["Si", 0.8333, 0.0, 0.445], ["Si", 0.6667, 0.1667, 0.445], ["Si", 0.8333, 0.5, 0.445], ["Si", 0.0, 0.8333, 0.445], ["Si", 0.0, 0.3333, 0.445], ["C", 1.0, 0.5, 0.431], ["C", 0.1667, 0.8333, 0.431], ["C", 0.0, 0.0, 0.431], ["C", 0.1667, 0.3333, 0.431], ["C", 0.3333, 0.6667, 0.431], ["C", 0.3333, 0.1667, 0.431], ["C", 0.5, 0.5, 0.431], ["C", 0.6667, 0.8333, 0.431], ["C", 0.5, 1.0, 0.431], ["C", 0.6667, 0.3333, 0.431], ["C", 0.8333, 0.6667, 0.431], ["C", 0.8333, 0.1667, 0.431], ["Si", 1.0, 0.5, 0.3886], ["Si", 0.1667, 0.8333, 0.3886], ["Si", 0.0, 0.0, 0.3886], ["Si", 0.1667, 0.3333, 0.3886], ["Si", 0.3333, 0.6667, 0.3886], ["Si", 0.3333, 0.1667, 0.3886], ["Si", 0.5, 0.5, 0.3886], ["Si", 0.6667, 0.8333, 0.3886], ["Si", 0.5, 1.0, 0.3886], ["Si", 0.6667, 0.3333, 0.3886], ["Si", 0.8333, 0.6667, 0.3886], ["Si", 0.8333, 0.1667, 0.3886], ["C", 0.1667, 0.6667, 0.3744], ["C", 0.3333, 0.0, 0.3744], ["C", 0.1667, 0.1667, 0.3744], ["C", 0.3333, 0.5, 0.3744], ["C", 0.5, 0.8333, 0.3744], ["C", 0.5, 0.3333, 0.3744], ["C", 0.6667, 0.6667, 0.3744], ["C", 0.8333, 0.0, 0.3744], ["C", 0.6667, 0.1667, 0.3744], ["C", 0.8333, 0.5, 0.3744], ["C", 0.0, 0.8333, 0.3744], ["C", 0.0, 0.3333, 0.3744], ["H", 0.1667, 0.6667, 0.3504], ["H", 0.3333, 0.0, 0.3504], ["H", 0.1667, 0.1667, 0.3504], ["H", 0.3333, 0.5, 0.3504], ["H", 0.5, 0.8333, 0.3504], ["H", 0.5, 0.3333, 0.3504], ["H", 0.6667, 0.6667, 0.3504], ["H", 0.8333, 0.0, 0.3504], ["H", 0.6667, 0.1667, 0.3504], ["H", 0.8333, 0.5, 0.3504], ["H", 0.0, 0.8333, 0.3504], ["H", 0.0, 0.3333, 0.3504], ["Si", 0.9955, 0.5049, 0.0005], ["Si", 0.1705, 0.8356, 0.0011], ["Si", 0.0058, 0.0041, 0.0011], ["Si", 0.1659, 0.3381, 0.9986], ["Si", 0.3299, 0.6675, 0.9998], ["Si", 0.3348, 0.1699, 0.0003], ["Si", 0.4983, 0.5007, 0.9985], ["Si", 0.6659, 0.8356, 0.0007], ["Si", 0.5018, 0.9993, 0.9975], ["Si", 0.6675, 0.3364, 0.9992], ["Si", 0.8339, 0.6743, 0.9995], ["Si", 0.8379, 0.1685, 0.9992], ["C", 0.1658, 0.6685, 0.0146], ["C", 0.3373, 0.0036, 0.0136], ["C", 0.1689, 0.1724, 0.0138], ["C", 0.3331, 0.5018, 0.0133], ["C", 0.4982, 0.8343, 0.0138], ["C", 0.5006, 0.3355, 0.0134], ["C", 0.6644, 0.6674, 0.0138], ["C", 0.8367, 0.0011, 0.014], ["C", 0.6677, 0.1678, 0.0126], ["C", 0.8296, 0.5042, 0.0141], ["C", 0.0031, 0.8363, 0.0143], ["C", 0.0008, 0.3376, 0.0137], ["Si", 0.1666, 0.6669, 0.0567], ["Si", 0.3348, 0.0008, 0.0562], ["Si", 0.167, 0.1681, 0.0564], ["Si", 0.3334, 0.5003, 0.0559], ["Si", 0.4995, 0.8336, 0.0562], ["Si", 0.5003, 0.3338, 0.0561], ["Si", 0.6658, 0.6662, 0.0562], ["Si", 0.834, 0.0003, 0.0564], ["Si", 0.6666, 0.1667, 0.0556], ["Si", 0.8322, 0.5005, 0.0563], ["Si", 0.0003, 0.8335, 0.0566], ["Si", 0.0003, 0.3341, 0.0561], ["C", 0.1667, 0.5, 0.0704], ["C", 0.3333, 0.8333, 0.0704], ["C", 0.1667, 1.0, 0.0704], ["C", 0.3333, 0.3333, 0.0704], ["C", 0.5, 0.6667, 0.0704], ["C", 0.5, 0.1667, 0.0704], ["C", 0.6667, 0.5, 0.0704], ["C", 0.8333, 0.8333, 0.0704], ["C", 0.6667, 1.0, 0.0704], ["C", 0.8333, 0.3333, 0.0704], ["C", 0.0, 0.6667, 0.0704], ["C", 0.0, 0.1667, 0.0704], ["Si", 0.1667, 0.5, 0.1129], ["Si", 0.3333, 0.8333, 0.1129], ["Si", 0.1667, 1.0, 0.1129], ["Si", 0.3333, 0.3333, 0.1129], ["Si", 0.5, 0.6667, 0.1129], ["Si", 0.5, 0.1667, 0.1129], ["Si", 0.6667, 0.5, 0.1129], ["Si", 0.8333, 0.8333, 0.1129], ["Si", 0.6667, 1.0, 0.1129], ["Si", 0.8333, 0.3333, 0.1129], ["Si", 0.0, 0.6667, 0.1129], ["Si", 0.0, 0.1667, 0.1129], ["C", 0.1667, 0.6667, 0.127], ["C", 0.3333, 0.0, 0.127], ["C", 0.1667, 0.1667, 0.127], ["C", 0.3333, 0.5, 0.127], ["C", 0.5, 0.8333, 0.127], ["C", 0.5, 0.3333, 0.127], ["C", 0.6667, 0.6667, 0.127], ["C", 0.8333, 0.0, 0.127], ["C", 0.6667, 0.1667, 0.127], ["C", 0.8333, 0.5, 0.127], ["C", 0.0, 0.8333, 0.127], ["C", 0.0, 0.3333, 0.127], ["Si", 0.1667, 0.6667, 0.1693], ["Si", 0.3333, 0.0, 0.1693], ["Si", 0.1667, 0.1667, 0.1693], ["Si", 0.3333, 0.5, 0.1693], ["Si", 0.5, 0.8333, 0.1693], ["Si", 0.5, 0.3333, 0.1693], ["Si", 0.6667, 0.6667, 0.1693], ["Si", 0.8333, 0.0, 0.1693], ["Si", 0.6667, 0.1667, 0.1693], ["Si", 0.8333, 0.5, 0.1693], ["Si", 0.0, 0.8333, 0.1693], ["Si", 0.0, 0.3333, 0.1693], ["C", 1.0, 0.5, 0.1833], ["C", 0.1667, 0.8333, 0.1833], ["C", 0.0, 0.0, 0.1833], ["C", 0.1667, 0.3333, 0.1833], ["C", 0.3333, 0.6667, 0.1833], ["C", 0.3333, 0.1667, 0.1833], ["C", 0.5, 0.5, 0.1833], ["C", 0.6667, 0.8333, 0.1833], ["C", 0.5, 1.0, 0.1833], ["C", 0.6667, 0.3333, 0.1833], ["C", 0.8333, 0.6667, 0.1833], ["C", 0.8333, 0.1667, 0.1833], ["Si", 1.0, 0.5, 0.2258], ["Si", 0.1667, 0.8333, 0.2258], ["Si", 0.0, 0.0, 0.2258], ["Si", 0.1667, 0.3333, 0.2258], ["Si", 0.3333, 0.6667, 0.2258], ["Si", 0.3333, 0.1667, 0.2258], ["Si", 0.5, 0.5, 0.2258], ["Si", 0.6667, 0.8333, 0.2258], ["Si", 0.5, 1.0, 0.2258], ["Si", 0.6667, 0.3333, 0.2258], ["Si", 0.8333, 0.6667, 0.2258], ["Si", 0.8333, 0.1667, 0.2258], ["C", 0.1667, 0.6667, 0.2399], ["C", 0.3333, 0.0, 0.2399], ["C", 0.1667, 0.1667, 0.2399], ["C", 0.3333, 0.5, 0.2399], ["C", 0.5, 0.8333, 0.2399], ["C", 0.5, 0.3333, 0.2399], ["C", 0.6667, 0.6667, 0.2399], ["C", 0.8333, 0.0, 0.2399], ["C", 0.6667, 0.1667, 0.2399], ["C", 0.8333, 0.5, 0.2399], ["C", 0.0, 0.8333, 0.2399], ["C", 0.0, 0.3333, 0.2399], ["H", 0.1667, 0.6667, 0.2639], ["H", 0.3333, 0.0, 0.2639], ["H", 0.1667, 0.1667, 0.2639], ["H", 0.3333, 0.5, 0.2639], ["H", 0.5, 0.8333, 0.2639], ["H", 0.5, 0.3333, 0.2639], ["H", 0.6667, 0.6667, 0.2639], ["H", 0.8333, 0.0, 0.2639], ["H", 0.6667, 0.1667, 0.2639], ["H", 0.8333, 0.5, 0.2639], ["H", 0.0, 0.8333, 0.2639], ["H", 0.0, 0.3333, 0.2639], ["O", 0.6702, 0.0133, 0.7087], ["Y", 0.6049, 0.0064, 0.8572], ["Y", 0.32, 0.3411, 0.9263], ["Y", 0.492, 0.7725, 0.9306], ["Ti", 0.1782, 0.6367, 0.7278], ["Ti", 0.9123, 0.1609, 0.8889], ["O", 0.5351, 0.5165, 0.7625], ["Ti", 0.6297, 0.6919, 0.74], ["O", 0.1852, 0.8524, 0.9638], ["O", 0.5515, 0.3393, 0.7002], ["O", 0.8085, 0.8716, 0.7366], ["Y", 0.8521, 0.9748, 0.6879], ["Y", 0.4916, 0.2459, 0.8599], ["O", 0.0987, 0.6365, 0.891], ["O", 0.7365, 0.0204, 0.9078], ["O", 0.8498, 0.1563, 0.6518], ["O", 0.1179, 0.2504, 0.8873], ["O", 0.266, 0.1835, 0.8468], ["O", 0.0262, 0.0111, 0.6507], ["O", 0.1687, 0.3455, 0.9614], ["Y", 0.9686, 0.7914, 0.7442], ["O", 0.4938, 0.4884, 0.9614], ["O", 0.6287, 0.5991, 0.8273], ["O", 0.4924, 0.7945, 0.8768], ["O", 0.1262, 0.9021, 0.8557], ["O", 0.568, 0.7773, 0.7705], ["O", 0.3517, 0.8018, 0.7292], ["O", 0.6993, 0.3743, 0.836], ["O", 0.5242, 0.6731, 0.7071], ["O", 0.335, 0.1698, 0.6498], ["Ti", 0.776, 0.1728, 0.7313], ["O", 0.3462, 0.6638, 0.6533], ["O", 0.3825, 0.171, 0.7635], ["Ti", 0.1775, 0.9915, 0.9431], ["O", 0.8335, 0.6956, 0.9631], ["O", 0.171, 0.8446, 0.651], ["Ti", 0.1286, 0.0566, 0.876], ["O", 0.0398, 0.8655, 0.9129], ["O", 0.5105, 0.4903, 0.6497], ["O", 0.0645, 0.9531, 0.7051], ["O", 0.5069, 0.9918, 0.9604], ["O", 0.9876, 0.5179, 0.9647], ["O", 0.4745, 0.0749, 0.8251], ["Y", 0.1329, 0.2965, 0.8334], ["O", 0.3513, 0.4988, 0.8462], ["Y", 0.4345, 0.5739, 0.7993], ["Y", 0.4806, 0.8437, 0.685], ["O", 0.9428, 0.6408, 0.8378], ["O", 0.3253, 0.5519, 0.9082], ["Y", 0.6135, 0.3733, 0.7484], ["O", 0.0314, 0.6595, 0.7141], ["O", 0.8885, 0.1946, 0.7697], ["O", 0.3315, 0.7229, 0.8134], ["O", 0.6523, 0.7039, 0.9148], ["O", 0.0179, 0.0675, 0.8177], ["O", 0.9145, 0.3227, 0.9082], ["Ti", 0.0086, 0.7381, 0.8812], ["O", 0.8539, 0.1947, 0.8529], ["O", 0.8109, 0.3355, 0.711], ["Y", 0.6868, 0.1719, 0.9348], ["O", 0.3212, 0.1644, 0.9629], ["Y", 0.1164, 0.4929, 0.9335], ["Y", 0.9997, 0.3467, 0.6775], ["O", 0.8038, 0.4715, 0.7829], ["Y", 0.4521, 0.9109, 0.7807], ["Y", 0.8082, 0.5266, 0.6844], ["Y", 0.3682, 0.4644, 0.6844], ["Ti", 0.253, 0.1172, 0.7337], ["Y", 0.8768, 0.424, 0.8671], ["O", 0.3162, 0.664, 0.9631], ["O", 0.6301, 0.1607, 0.7592], ["Y", 0.2736, 0.6352, 0.8626], ["O", 0.9516, 0.1832, 0.713], ["O", 0.8383, 0.6831, 0.6513], ["Ti", 0.1732, 0.9887, 0.672], ["O", 0.1836, 0.8451, 0.7792], ["O", 0.5002, 0.0256, 0.6528], ["O", 0.7537, 0.6064, 0.7262], ["O", 0.1874, 0.4883, 0.7081], ["O", 0.0656, 0.469, 0.8373], ["O", 0.6675, 0.3401, 0.9619], ["O", 0.86, 0.7554, 0.7895], ["Y", 0.1164, 0.3168, 0.7502], ["O", 0.6056, 0.1741, 0.8877], ["O", 0.8258, 0.5905, 0.8909], ["Y", 0.8354, 0.9632, 0.787], ["Y", 0.6892, 0.5243, 0.9332], ["O", 0.5109, 0.4074, 0.8966], ["Y", 0.741, 0.2349, 0.802], ["Y", 0.0994, 0.6346, 0.8015], ["O", 0.6618, 0.3272, 0.6499], ["Y", 0.8399, 0.8909, 0.9311], ["O", 0.0962, 0.0485, 0.7599], ["O", 0.268, 0.2806, 0.7194], ["O", 0.3387, 0.0586, 0.6993], ["Y", 0.2053, 0.0409, 0.8039], ["O", 0.2634, 0.1145, 0.9074], ["O", 0.665, 0.8412, 0.9644], ["Ti", 0.7847, 0.5883, 0.8125], ["O", 0.9756, 0.5043, 0.6515], ["O", 0.6688, 0.9989, 0.8099], ["O", 0.0292, 0.0062, 0.9632], ["O", 0.1783, 0.3446, 0.6516], ["Ti", 0.4968, 0.1976, 0.6733], ["O", 0.6697, 0.8531, 0.6536], ["O", 0.1243, 0.5313, 0.7625], ["Y", 0.5528, 0.6048, 0.8729], ["O", 0.9312, 0.9888, 0.8838], ["O", 0.2397, 0.3642, 0.7908], ["O", 0.8456, 0.1626, 0.9633]]}, "structure_after_r2scan": {"lattice_angstrom": [[9.228, 5.328, 0.0], [-9.228, 5.328, 0.0], [0.0, 0.0, 44.607]], "sites_fractional": [["Si", 0.9937, 0.5005, 0.6151], ["Si", 0.166, 0.8315, 0.6133], ["Si", 0.0025, 0.0005, 0.6132], ["Si", 0.1691, 0.3359, 0.6147], ["Si", 0.3336, 0.6634, 0.6164], ["Si", 0.3333, 0.1684, 0.6116], ["Si", 0.5032, 0.5001, 0.6142], ["Si", 0.6655, 0.8339, 0.6166], ["Si", 0.5004, 0.0028, 0.6151], ["Si", 0.6667, 0.3319, 0.6127], ["Si", 0.8322, 0.6702, 0.6153], ["Si", 0.8349, 0.162, 0.6154], ["C", 0.166, 0.6643, 0.6016], ["C", 0.3334, 0.0001, 0.6001], ["C", 0.167, 0.1688, 0.5998], ["C", 0.335, 0.5003, 0.6005], ["C", 0.4987, 0.8342, 0.602], ["C", 0.5007, 0.3324, 0.5992], ["C", 0.6666, 0.6695, 0.6008], ["C", 0.8337, 0.9972, 0.6007], ["C", 0.6689, 0.1651, 0.6007], ["C", 0.8307, 0.5017, 0.6002], ["C", 0.0009, 0.8334, 0.5999], ["C", 0.9996, 0.3341, 0.6015], ["Si", 0.1665, 0.6658, 0.5585], ["Si", 0.3335, 0.9997, 0.5577], ["Si", 0.1666, 0.1673, 0.5575], ["Si", 0.3336, 0.5004, 0.5583], ["Si", 0.4998, 0.8333, 0.5588], ["Si", 0.5001, 0.3334, 0.5573], ["Si", 0.6667, 0.6676, 0.5584], ["Si", 0.833, 0.9989, 0.5582], ["Si", 0.6672, 0.1659, 0.5581], ["Si", 0.8327, 0.5004, 0.558], ["Si", 0.9996, 0.8329, 0.5578], ["Si", 0.9999, 0.3336, 0.5586], ["C", 0.1667, 0.5, 0.5439], ["C", 0.3333, 0.8333, 0.5439], ["C", 0.1667, 1.0, 0.5439], ["C", 0.3333, 0.3333, 0.5439], ["C", 0.5, 0.6667, 0.5439], ["C", 0.5, 0.1667, 0.5439], ["C", 0.6667, 0.5, 0.5439], ["C", 0.8333, 0.8333, 0.5439], ["C", 0.6667, 1.0, 0.5439], ["C", 0.8333, 0.3333, 0.5439], ["C", 0.0, 0.6667, 0.5439], ["C", 0.0, 0.1667, 0.5439], ["Si", 0.1667, 0.5, 0.5015], ["Si", 0.3333, 0.8333, 0.5015], ["Si", 0.1667, 1.0, 0.5015], ["Si", 0.3333, 0.3333, 0.5015], ["Si", 0.5, 0.6667, 0.5015], ["Si", 0.5, 0.1667, 0.5015], ["Si", 0.6667, 0.5, 0.5015], ["Si", 0.8333, 0.8333, 0.5015], ["Si", 0.6667, 1.0, 0.5015], ["Si", 0.8333, 0.3333, 0.5015], ["Si", 0.0, 0.6667, 0.5015], ["Si", 0.0, 0.1667, 0.5015], ["C", 0.1667, 0.6667, 0.4873], ["C", 0.3333, 0.0, 0.4873], ["C", 0.1667, 0.1667, 0.4873], ["C", 0.3333, 0.5, 0.4873], ["C", 0.5, 0.8333, 0.4873], ["C", 0.5, 0.3333, 0.4873], ["C", 0.6667, 0.6667, 0.4873], ["C", 0.8333, 0.0, 0.4873], ["C", 0.6667, 0.1667, 0.4873], ["C", 0.8333, 0.5, 0.4873], ["C", 0.0, 0.8333, 0.4873], ["C", 0.0, 0.3333, 0.4873], ["Si", 0.1667, 0.6667, 0.445], ["Si", 0.3333, 0.0, 0.445], ["Si", 0.1667, 0.1667, 0.445], ["Si", 0.3333, 0.5, 0.445], ["Si", 0.5, 0.8333, 0.445], ["Si", 0.5, 0.3333, 0.445], ["Si", 0.6667, 0.6667, 0.445], ["Si", 0.8333, 0.0, 0.445], ["Si", 0.6667, 0.1667, 0.445], ["Si", 0.8333, 0.5, 0.445], ["Si", 0.0, 0.8333, 0.445], ["Si", 0.0, 0.3333, 0.445], ["C", 1.0, 0.5, 0.431], ["C", 0.1667, 0.8333, 0.431], ["C", 0.0, 0.0, 0.431], ["C", 0.1667, 0.3333, 0.431], ["C", 0.3333, 0.6667, 0.431], ["C", 0.3333, 0.1667, 0.431], ["C", 0.5, 0.5, 0.431], ["C", 0.6667, 0.8333, 0.431], ["C", 0.5, 1.0, 0.431], ["C", 0.6667, 0.3333, 0.431], ["C", 0.8333, 0.6667, 0.431], ["C", 0.8333, 0.1667, 0.431], ["Si", 1.0, 0.5, 0.3886], ["Si", 0.1667, 0.8333, 0.3886], ["Si", 0.0, 0.0, 0.3886], ["Si", 0.1667, 0.3333, 0.3886], ["Si", 0.3333, 0.6667, 0.3886], ["Si", 0.3333, 0.1667, 0.3886], ["Si", 0.5, 0.5, 0.3886], ["Si", 0.6667, 0.8333, 0.3886], ["Si", 0.5, 1.0, 0.3886], ["Si", 0.6667, 0.3333, 0.3886], ["Si", 0.8333, 0.6667, 0.3886], ["Si", 0.8333, 0.1667, 0.3886], ["C", 0.1667, 0.6667, 0.3744], ["C", 0.3333, 0.0, 0.3744], ["C", 0.1667, 0.1667, 0.3744], ["C", 0.3333, 0.5, 0.3744], ["C", 0.5, 0.8333, 0.3744], ["C", 0.5, 0.3333, 0.3744], ["C", 0.6667, 0.6667, 0.3744], ["C", 0.8333, 0.0, 0.3744], ["C", 0.6667, 0.1667, 0.3744], ["C", 0.8333, 0.5, 0.3744], ["C", 0.0, 0.8333, 0.3744], ["C", 0.0, 0.3333, 0.3744], ["H", 0.1667, 0.6667, 0.3504], ["H", 0.3333, 0.0, 0.3504], ["H", 0.1667, 0.1667, 0.3504], ["H", 0.3333, 0.5, 0.3504], ["H", 0.5, 0.8333, 0.3504], ["H", 0.5, 0.3333, 0.3504], ["H", 0.6667, 0.6667, 0.3504], ["H", 0.8333, 0.0, 0.3504], ["H", 0.6667, 0.1667, 0.3504], ["H", 0.8333, 0.5, 0.3504], ["H", 0.0, 0.8333, 0.3504], ["H", 0.0, 0.3333, 0.3504], ["Si", 0.9947, 0.5019, 0.0005], ["Si", 0.169, 0.8326, 0.0016], ["Si", 0.0045, 0.001, 0.0012], ["Si", 0.1654, 0.3348, 0.999], ["Si", 0.3288, 0.664, 0.9998], ["Si", 0.3333, 0.1664, 0.0006], ["Si", 0.4978, 0.4976, 0.9987], ["Si", 0.6652, 0.8326, 0.0006], ["Si", 0.5003, 0.9959, 0.998], ["Si", 0.6663, 0.3322, 0.9994], ["Si", 0.8331, 0.6709, 0.9997], ["Si", 0.8371, 0.1664, 0.9993], ["C", 0.165, 0.6657, 0.0146], ["C", 0.3361, 0.0008, 0.0138], ["C", 0.1676, 0.1691, 0.0139], ["C", 0.3328, 0.4991, 0.0134], ["C", 0.4975, 0.831, 0.0138], ["C", 0.4997, 0.3324, 0.0134], ["C", 0.6641, 0.6651, 0.0138], ["C", 0.8356, 0.9988, 0.0138], ["C", 0.667, 0.1649, 0.0128], ["C", 0.8291, 0.5013, 0.014], ["C", 0.0019, 0.8337, 0.0144], ["C", 0.0003, 0.3353, 0.0137], ["Si", 0.1665, 0.6664, 0.0566], ["Si", 0.3346, 0.0003, 0.0563], ["Si", 0.1667, 0.1675, 0.0565], ["Si", 0.3333, 0.4998, 0.056], ["Si", 0.4992, 0.8328, 0.0561], ["Si", 0.5, 0.3332, 0.0561], ["Si", 0.6656, 0.6657, 0.0561], ["Si", 0.8339, 0.9998, 0.0563], ["Si", 0.6665, 0.1662, 0.0557], ["Si", 0.8321, 0.5001, 0.0563], ["Si", 1.0, 0.833, 0.0567], ["Si", 0.0002, 0.3337, 0.0561], ["C", 0.1667, 0.5, 0.0704], ["C", 0.3333, 0.8333, 0.0704], ["C", 0.1667, 1.0, 0.0704], ["C", 0.3333, 0.3333, 0.0704], ["C", 0.5, 0.6667, 0.0704], ["C", 0.5, 0.1667, 0.0704], ["C", 0.6667, 0.5, 0.0704], ["C", 0.8333, 0.8333, 0.0704], ["C", 0.6667, 1.0, 0.0704], ["C", 0.8333, 0.3333, 0.0704], ["C", 0.0, 0.6667, 0.0704], ["C", 0.0, 0.1667, 0.0704], ["Si", 0.1667, 0.5, 0.1129], ["Si", 0.3333, 0.8333, 0.1129], ["Si", 0.1667, 1.0, 0.1129], ["Si", 0.3333, 0.3333, 0.1129], ["Si", 0.5, 0.6667, 0.1129], ["Si", 0.5, 0.1667, 0.1129], ["Si", 0.6667, 0.5, 0.1129], ["Si", 0.8333, 0.8333, 0.1129], ["Si", 0.6667, 1.0, 0.1129], ["Si", 0.8333, 0.3333, 0.1129], ["Si", 0.0, 0.6667, 0.1129], ["Si", 0.0, 0.1667, 0.1129], ["C", 0.1667, 0.6667, 0.127], ["C", 0.3333, 0.0, 0.127], ["C", 0.1667, 0.1667, 0.127], ["C", 0.3333, 0.5, 0.127], ["C", 0.5, 0.8333, 0.127], ["C", 0.5, 0.3333, 0.127], ["C", 0.6667, 0.6667, 0.127], ["C", 0.8333, 0.0, 0.127], ["C", 0.6667, 0.1667, 0.127], ["C", 0.8333, 0.5, 0.127], ["C", 0.0, 0.8333, 0.127], ["C", 0.0, 0.3333, 0.127], ["Si", 0.1667, 0.6667, 0.1693], ["Si", 0.3333, 0.0, 0.1693], ["Si", 0.1667, 0.1667, 0.1693], ["Si", 0.3333, 0.5, 0.1693], ["Si", 0.5, 0.8333, 0.1693], ["Si", 0.5, 0.3333, 0.1693], ["Si", 0.6667, 0.6667, 0.1693], ["Si", 0.8333, 0.0, 0.1693], ["Si", 0.6667, 0.1667, 0.1693], ["Si", 0.8333, 0.5, 0.1693], ["Si", 0.0, 0.8333, 0.1693], ["Si", 0.0, 0.3333, 0.1693], ["C", 1.0, 0.5, 0.1833], ["C", 0.1667, 0.8333, 0.1833], ["C", 0.0, 0.0, 0.1833], ["C", 0.1667, 0.3333, 0.1833], ["C", 0.3333, 0.6667, 0.1833], ["C", 0.3333, 0.1667, 0.1833], ["C", 0.5, 0.5, 0.1833], ["C", 0.6667, 0.8333, 0.1833], ["C", 0.5, 1.0, 0.1833], ["C", 0.6667, 0.3333, 0.1833], ["C", 0.8333, 0.6667, 0.1833], ["C", 0.8333, 0.1667, 0.1833], ["Si", 1.0, 0.5, 0.2258], ["Si", 0.1667, 0.8333, 0.2258], ["Si", 0.0, 0.0, 0.2258], ["Si", 0.1667, 0.3333, 0.2258], ["Si", 0.3333, 0.6667, 0.2258], ["Si", 0.3333, 0.1667, 0.2258], ["Si", 0.5, 0.5, 0.2258], ["Si", 0.6667, 0.8333, 0.2258], ["Si", 0.5, 1.0, 0.2258], ["Si", 0.6667, 0.3333, 0.2258], ["Si", 0.8333, 0.6667, 0.2258], ["Si", 0.8333, 0.1667, 0.2258], ["C", 0.1667, 0.6667, 0.2399], ["C", 0.3333, 0.0, 0.2399], ["C", 0.1667, 0.1667, 0.2399], ["C", 0.3333, 0.5, 0.2399], ["C", 0.5, 0.8333, 0.2399], ["C", 0.5, 0.3333, 0.2399], ["C", 0.6667, 0.6667, 0.2399], ["C", 0.8333, 0.0, 0.2399], ["C", 0.6667, 0.1667, 0.2399], ["C", 0.8333, 0.5, 0.2399], ["C", 0.0, 0.8333, 0.2399], ["C", 0.0, 0.3333, 0.2399], ["H", 0.1667, 0.6667, 0.2639], ["H", 0.3333, 0.0, 0.2639], ["H", 0.1667, 0.1667, 0.2639], ["H", 0.3333, 0.5, 0.2639], ["H", 0.5, 0.8333, 0.2639], ["H", 0.5, 0.3333, 0.2639], ["H", 0.6667, 0.6667, 0.2639], ["H", 0.8333, 0.0, 0.2639], ["H", 0.6667, 0.1667, 0.2639], ["H", 0.8333, 0.5, 0.2639], ["H", 0.0, 0.8333, 0.2639], ["H", 0.0, 0.3333, 0.2639], ["O", 0.6643, 1.0, 0.7086], ["Y", 0.6017, 0.9888, 0.8572], ["Y", 0.3201, 0.3329, 0.927], ["Y", 0.4902, 0.7585, 0.9309], ["Ti", 0.1717, 0.6245, 0.7277], ["Ti", 0.9086, 0.1507, 0.889], ["O", 0.5304, 0.5027, 0.7622], ["Ti", 0.6221, 0.6764, 0.7392], ["O", 0.1816, 0.8467, 0.9642], ["O", 0.5416, 0.3288, 0.6998], ["O", 0.8012, 0.8562, 0.736], ["Y", 0.8457, 0.9654, 0.6871], ["Y", 0.4865, 0.2286, 0.8609], ["O", 0.0989, 0.6274, 0.8907], ["O", 0.7361, 0.01, 0.9083], ["O", 0.8446, 0.1507, 0.6518], ["O", 0.1139, 0.2382, 0.8873], ["O", 0.2621, 0.1689, 0.8464], ["O", 0.0218, 0.0059, 0.6505], ["O", 0.168, 0.3392, 0.9617], ["Y", 0.9608, 0.7765, 0.7429], ["O", 0.4943, 0.4853, 0.9615], ["O", 0.6289, 0.5909, 0.8269], ["O", 0.4916, 0.778, 0.8771], ["O", 0.1222, 0.89, 0.8554], ["O", 0.56, 0.761, 0.7697], ["O", 0.3459, 0.789, 0.7292], ["O", 0.6951, 0.3627, 0.8374], ["O", 0.5151, 0.6591, 0.7068], ["O", 0.3306, 0.1636, 0.6499], ["Ti", 0.7676, 0.1596, 0.7313], ["O", 0.3391, 0.6578, 0.6531], ["O", 0.3757, 0.1617, 0.7635], ["Ti", 0.1764, 0.9854, 0.9433], ["O", 0.8322, 0.6895, 0.9632], ["O", 0.168, 0.8401, 0.6508], ["Ti", 0.1252, 0.0441, 0.8764], ["O", 0.041, 0.8581, 0.9126], ["O", 0.5083, 0.4886, 0.6499], ["O", 0.0561, 0.9406, 0.7047], ["O", 0.504, 0.9863, 0.961], ["O", 0.986, 0.5118, 0.9646], ["O", 0.4831, 0.0698, 0.8249], ["Y", 0.13, 0.2825, 0.8332], ["O", 0.3506, 0.4828, 0.8463], ["Y", 0.4317, 0.5605, 0.7993], ["Y", 0.4747, 0.832, 0.6844], ["O", 0.9401, 0.6272, 0.8376], ["O", 0.3216, 0.5375, 0.9085], ["Y", 0.6069, 0.3578, 0.7477], ["O", 0.0243, 0.6447, 0.7136], ["O", 0.8788, 0.1802, 0.7696], ["O", 0.3312, 0.7103, 0.8141], ["O", 0.6513, 0.6926, 0.9148], ["O", 0.0124, 0.0561, 0.8168], ["O", 0.9088, 0.3128, 0.9077], ["Ti", 0.0074, 0.7279, 0.8813], ["O", 0.8466, 0.183, 0.8532], ["O", 0.7985, 0.3223, 0.7116], ["Y", 0.6804, 0.1599, 0.9351], ["O", 0.3183, 0.1578, 0.9631], ["Y", 0.1121, 0.4812, 0.9341], ["Y", 0.9935, 0.3382, 0.6775], ["O", 0.7885, 0.4491, 0.7833], ["Y", 0.447, 0.8943, 0.7795], ["Y", 0.7987, 0.5155, 0.6831], ["Y", 0.3613, 0.45, 0.6842], ["Ti", 0.2462, 0.105, 0.7338], ["Y", 0.8781, 0.4164, 0.8666], ["O", 0.3142, 0.6566, 0.9631], ["O", 0.6182, 0.1415, 0.7591], ["Y", 0.2725, 0.6184, 0.8631], ["O", 0.944, 0.1727, 0.7129], ["O", 0.8358, 0.6785, 0.6515], ["Ti", 0.1659, 0.9815, 0.6716], ["O", 0.1894, 0.8352, 0.7798], ["O", 0.4956, 0.0179, 0.6528], ["O", 0.7461, 0.592, 0.7256], ["O", 0.1812, 0.476, 0.7086], ["O", 0.0662, 0.4573, 0.8375], ["O", 0.6649, 0.3318, 0.9621], ["O", 0.8624, 0.7403, 0.789], ["Y", 0.1075, 0.3054, 0.7503], ["O", 0.584, 0.141, 0.8886], ["O", 0.8252, 0.5807, 0.8912], ["Y", 0.8314, 0.9496, 0.7861], ["Y", 0.6895, 0.5152, 0.9339], ["O", 0.5115, 0.3954, 0.8972], ["Y", 0.7251, 0.2144, 0.8026], ["Y", 0.1005, 0.6258, 0.8022], ["O", 0.6543, 0.3203, 0.6498], ["Y", 0.8385, 0.8806, 0.9312], ["O", 0.088, 0.0303, 0.7598], ["O", 0.2572, 0.2668, 0.7197], ["O", 0.3319, 0.0495, 0.6992], ["Y", 0.1988, 0.0271, 0.8035], ["O", 0.2626, 0.1062, 0.9073], ["O", 0.6649, 0.8367, 0.9641], ["Ti", 0.7807, 0.5733, 0.8122], ["O", 0.9696, 0.4953, 0.6516], ["O", 0.6649, 0.9802, 0.8097], ["O", 0.0276, 0.0001, 0.9632], ["O", 0.1729, 0.3386, 0.6517], ["Ti", 0.4903, 0.186, 0.6731], ["O", 0.6649, 0.8464, 0.6534], ["O", 0.1155, 0.5206, 0.7627], ["Y", 0.5542, 0.5912, 0.873], ["O", 0.9283, 0.977, 0.8834], ["O", 0.2342, 0.3538, 0.7905], ["O", 0.8441, 0.1618, 0.9634]]}, "definitions": "The barrier for holes is the channel's valence edge less the insulator's, and that for electrons is the insulator's conduction edge less the channel's. By our own rule, the glass's valence edge passes over one filled level for every 20 anions, which in oxides usually puts it 0.2 to 0.7 eV under the highest, and with nitrogen can put it further. Its conduction edge passes over up to as many empty levels that are spread over fewer than ten atoms.", "notes_on_the_results": {"known_limit": "Against 12 measured cases on GaN and SiC, ten of this method's conduction edges were within about 0.8 eV, as often high as low. MgO's was about 3 eV too low, and that of an oxide of Al and Ti 1.5 eV too high. So a change in the barrier for electrons between insulators was no better than predicting none. "}, "run_times": ["r²SCAN and HSE06 on the channel's crystal (8 atoms): 8 s on 16 vCPUs (Intel Xeon).", "melt, quench and vibrations of the glass with PET-MAD, 6 runs (98 atoms): 1,587 to 1,662 s each on 4 vCPUs (AMD EPYC).", "r²SCAN relaxation of the glass in the DFT code, 6 runs (98 atoms): 84 to 285 s each on 16 vCPUs (AMD EPYC).", "levels of the glass in the DFT code, once with HSE06 and twice with dielectric-dependent PBE0, 6 runs (98 atoms): 215 to 351 s each on 16 vCPUs (AMD EPYC).", "melt and quench of the insulator on the channel with PET-MAD, 10 runs (278 atoms): 615 to 1,446 s each on 16 vCPUs (AMD EPYC, Intel Xeon).", "r²SCAN relaxation of the stack in the DFT code, 10 runs (374 atoms): 202 to 395 s each on 16 vCPUs (AMD EPYC)."]}